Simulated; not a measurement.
{"formula": "TaCoP", "space_group": "Pnma", "property": "magnetic ground state among collinear orders", "method": {"name": "r²SCAN", "program": "dft", "known_error": "On metals of V to Ni other than oxides and halides in our tests, it told rightly whether a magnet has a net moment or is an antiferromagnet in 82 of 96, made strong magnets' net moments 14% too large on average, and gave moments to 13 of 22 that have no magnetic order."}, "notes": ["The moments are spins alone, and a site's is that within a sphere whose radius is about 0.4 of its atom's shortest bond.", "The values with spin–orbit coupling rest on a further run, with no atom moved and the spins started along c. All the others leave it out.", "The polarisation is averaged over about 0.1 eV.", "Moments that are too large can reverse the polarisation's sign, as they do in iron.", "In our tests r²SCAN made most magnetic metals' net moments too large, a few by over half. A weak moment can be several times too large, and even a large one may not be real."], "caution": "Some of these results are doubtful; see the notes after them.", "structure": {"cell": {"a": 6.073, "b": 3.566, "c": 6.94}, "sites": [["Ta", "4c", 0.0223, 0.25, 0.1716], ["Co", "4c", 0.1439, 0.25, 0.5656], ["P", "4c", 0.2795, 0.25, 0.8796]], "relaxed_in": "r²SCAN", "starting_structure": "a calculated one from the Materials Project"}, "values": {"magnetic_order": "ferromagnetic", "kind_of_order_is_decided_in_this_method": true, "net_moment_μB_per_formula_unit": 0.74, "magnetisation_T": 0.23, "site_moments_μB": {"Ta": 0.05, "Co": 0.71}, "spin_polarisation_at_fermi_level_percent": 13, "with_spin_orbit": {"sizes_of_spin_moments_μB": {"Co": 0.72}, "net_spin_moment_μB_per_formula_unit": 0.74}, "without_it_on_the_same_k_points": {"sizes_of_spin_moments_μB": {"Co": 0.72}, "net_spin_moment_μB_per_formula_unit": 0.74}, "list_of_orders": [{"order": "parallel spins", "energy_meV_per_magnetic_atom": 0}, {"order": "spins opposed in all of the Co–Co pairs at 6.53 Å (0.6 μB on only half of the Co)", "energy_meV_per_magnetic_atom": 19.2}, {"order": "spins opposed in half of the Co–Co pairs at 3.97 Å and all at 6.53 Å (0.5 μB on Co)", "energy_meV_per_magnetic_atom": 21}, {"order": "spins opposed in all of the Co–Co pairs at 3.97 Å and none at 6.53 Å (0.5 μB on Co)", "energy_meV_per_magnetic_atom": 24}]}, "ground_state": {"method": "r²SCAN", "program": "dft", "energy_above_hull_meV_per_atom": 0}, "notes_on_the_results": {"notes": ["By their coarse meshes of k-points, the list's energies can be several meV off.", "This is the lowest state found from 14 collinear starts. The list's distances and energies, per Co, are from rougher runs with fewer k-points, on the structure relaxed from parallel spins. With the two compared states relaxed and with the full k-points, the best other state lies 15.6 meV per Co higher. The list leaves out the state without moments, which lies at +33."]}}